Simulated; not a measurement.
{"formula": "CeOs4B4", "space_group": "P4_2/n", "property": "a calculation that gave no result", "of": {"calculation": "a fit to the energies of spin orders", "settings": {"transition": "Néel"}}, "method": {"name": "a fit to the energies of spin orders, for the crystal as relaxed in r²SCAN", "program": "The DFT code for the ground state"}, "notes": ["The remaining notes are on the crystal's structure and ground state.", "r²SCAN leaves the 4f electron of trivalent Ce at the Fermi level, which can make an insulator a metal. A partly filled 4f shell has several states in r²SCAN, and a calculation can end in one that is up to 0.1 eV per atom above the lowest.", "In our tests on intermetallic compounds and pnictides of trivalent Ce, HSE06 closed so narrow a gap in about half, and widened it in most others. So the gap in r²SCAN can be too wide as well as too narrow, and the crystal may be a metal.", "r²SCAN can choose the wrong magnetic order, or give one to a crystal that really has none."], "caution": "The crystal's structure or ground state is in some doubt; see the notes after the results.", "structure": {"origin_choice": 2, "cell": {"a": 7.551, "c": 3.998}, "sites": [["Ce", "2a", 0.25, 0.25, 0.25], ["Os", "8g", 0.1056, 0.6418, 0.1397], ["B", "8g", 0.0313, 0.9131, 0.1392]], "relaxed_in": "r²SCAN", "starting_structure": "a calculated one from the Materials Project"}, "ground_state": {"method": "r²SCAN", "program": "dft", "energy_above_hull_meV_per_atom": 0, "magnetic_order": "antiferromagnetic"}, "notes_on_the_results": {"notes": ["The calculation in r²SCAN gave no ordering temperature. The couplings were to be fitted to the energies of collinear orders. 13 runs were made, in cells of up to 36 atoms, of which 6 are left out, for moments that changed their sizes or directions. The k-meshes have 80 to 160 points. That leaves too few to fix the couplings, so there are no values. Spins that turn over or change size with their order don't follow a Heisenberg model.", "The remaining notes are on the crystal's structure and ground state.", "DFT often gives a metal weak moments that the real one lacks, so this one's may not be real."]}, "run_times": {"this_calculation": ["r²SCAN single point, 21 runs (spin-polarised): from 43 s (18 atoms, 160 k-points) to 3.8 min (36 atoms, 90 k-points) on 16 vCPUs (AMD EPYC), summing to 45 min."]}}